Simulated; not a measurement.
{"material": "Cu(001) on Li₂SiO₃(100) (lithium metasilicate structure)", "family": "metal films on oxides and halides", "design": {"metal": "Cu(001)", "substrate": "Li2SiO3(100)"}, "interface": "Cu(001) on Li₂SiO₃(100) (lithium metasilicate structure)", "metal_structure": "fcc", "model": "A clean film on a clean face, at 0 K. It is strained to a common cell with at least six of its atoms to a layer, and never to a smaller one or a multiple of that, even where the two lattices match, so it usually meets the face at many different sites. The work of adhesion is the work to part them, or twice the metal's surface energy if that is less. The contact angle follows from it by the Young–Dupré equation.", "method": "r²SCAN+rVV10 with PAW at 450 eV, in the DFT code. The learned potential PET-MAD searched for the face's reconstruction and the film's placing, and DFT relaxed the lowest that it found, with the ceramic's lower half held and the film's outer layers rigid. There is no dipole correction. Each material's crystal and surface energy, and an insulator's band edges, were calculated once beforehand, and aren't among this design's timed runs.", "check_against_measurements": {"summary": "The work of adhesion was compared with published wetting, mostly read at second hand (Harding 1970, Ogino 1973, Li 1992, Gladkikh 2015, and others). Nearly all is of liquid drops, whose works were divided by 0.78, the median ratio of the liquids' measured tensions to the calculated surface energies. On 46 pairs, changes were 0.73 J/m² off, against 0.84 for predicting none, but changes of substrate alone were no better than predicting none, and Fe, Co and Ni on silica came out about 1 J/m² too low. So the least change is supported only for a change of metal. A single contact angle, fitted to all pairs, does better, at 0.60. Pairs that reacted in the laboratory were left out, though some are allowed here, such as Ti on MgO. The angle was not scored, and the height and the barrier are unchecked. Three pairs that were found later, on Y₂O₃ and BaTiO₃, were missed by 0.4 to 0.6 J/m², and leave those figures nearly as they are. Only 16 of the listed crystals were compared, so the rest are unchecked, as are films of Sb, Bi and compounds.", "properties": {"work of adhesion": {"bar": "missed, with an error in a change of 0.73 J/m² where at most 0.45 was allowed, and 73% of signs right where 80% were needed", "least_change_taken_as_resolved": "0.8 J/m²"}}, "failed": {"a work of adhesion's change between two substrates": "an error in a change of 0.68 J/m², against a bar of 0.45 and 0.60 for predicting no change"}}, "work_of_adhesion_J_per_m2": 0.54, "work_to_part_J_per_m2": 0.54, "work_to_part_before_sides_relax_J_per_m2": 0.77, "work_to_part_by_PET_MAD_J_per_m2": 0.35, "given_back_as_sides_relax_J_per_m2": {"film": 0.2, "ceramic": 0.04}, "contact_angle_degrees": 137, "metal_surface_energy_J_per_m2": 2.02, "ceramic_surface_energy_mean_of_both_faces_J_per_m2": 0.81, "first_layer_above_highest_ceramic_atom_angstrom": 2.23, "first_layer_to_nearest_ceramic_atom": {"Cu–Li": {"least_angstrom": 2.55, "mean_angstrom": 2.76, "film_atoms": 12, "film_atoms_near_the_least": 9, "near_means_within_angstrom": 0.35}, "Cu–O": {"least_angstrom": 2.11, "mean_angstrom": 2.88, "film_atoms": 12, "film_atoms_near_the_least": 3, "near_means_within_angstrom": 0.35}, "Cu–Si": {"least_angstrom": 3.47, "mean_angstrom": 4.09, "film_atoms": 12, "film_atoms_near_the_least": 3, "near_means_within_angstrom": 0.35}}, "in_the_top_angstrom_of_a_cell_of_the_bare_face": "2 Li and 2 O", "area_angstrom2": 74.5, "film_principal_strains": [0.0464, -0.0643], "angle_as_laid_between_film_shortest_in_plane_bond_and_face_shortest_repeat_degrees": 42.6, "k_mesh": [4, 3, 1], "electron_barrier_with_HSE06_edges_eV": 3.17, "ceramic_HSE06_gap_on_its_mesh_eV": 7.23, "barrier_range_over_the_middle_atoms_eV": 0.28, "barrier_definition": "The bulk's HSE06 conduction edge, lined up on the electrostatic potential at the slab's middle atoms, less the slab's r²SCAN+rVV10 Fermi level. The range is the span of those atoms' line-ups. That span is between single sites of a thin, relaxed slab, and isn't the mean's error. In 173 test designs the innermost atoms alone moved the mean by at most about 0.25 eV.", "bulk_HSE06_and_r2SCAN_edges_seconds_on_16_CPUs": 12, "crystals": ["Li₂SiO₃ is indexed in Cmc21, with a = 9.319 Å, b = 5.339 Å, c = 4.650 Å, as DFT relaxed it. It started from the Crystallography Open Database's entry 1572506, which PET-MAD relaxed first."], "structure_relaxed_by_PET_MAD": {"cell_angstrom": [[-5.339, 4.65, 0.0], [-5.339, -9.301, 0.0], [0.0, 0.0, 26.508]], "elements": ["Li", "Li", "Li", "Li", "Li", "Li", "O", "O", "O", "O", "O", "O", "Si", "Si", "Si", "Si", "Si", "Si", "O", "O", "O", "O", "O", "O", "O", "O", "O", "O", "O", "O", "Li", "Li", "Li", "Li", "Li", "Li", "Li", "Li", "Li", "Li", "Li", "Li", "O", "O", "O", "O", "O", "O", "Si", "Si", "Si", "Si", "Si", "Si", "O", "O", "O", "O", "O", "O", "O", "O", "O", "O", "O", "O", "Li", "Li", "Li", "Li", "Li", "Li", "Cu", "Cu", "Cu", "Cu", "Cu", "Cu", "Cu", "Cu", "Cu", "Cu", "Cu", "Cu", "Cu", "Cu", "Cu", "Cu", "Cu", "Cu", "Cu", "Cu", "Cu", "Cu", "Cu", "Cu", "Cu", "Cu", "Cu", "Cu", "Cu", "Cu", "Cu", "Cu", "Cu", "Cu", "Cu", "Cu", "Cu", "Cu", "Cu", "Cu", "Cu", "Cu", "Cu", "Cu", "Cu", "Cu", "Cu", "Cu"], "positions_angstrom": [[-4.538, -6.996, 5.5], [-4.538, 2.305, 5.5], [-4.538, -2.346, 5.5], [-6.14, -4.671, 5.5], [-0.801, -0.02, 5.5], [-6.14, -0.02, 5.5], [-9.691, -4.212, 5.651], [-4.352, 0.438, 5.651], [-4.352, -4.212, 5.651], [-6.327, -1.887, 5.651], [-6.327, -6.538, 5.651], [-6.327, 2.763, 5.651], [-7.082, -2.292, 6.988], [-7.082, -6.943, 6.988], [-1.743, -2.292, 6.988], [-8.936, -4.618, 6.988], [-3.597, 0.033, 6.988], [-3.597, -4.618, 6.988], [-7.385, -3.95, 6.983], [-2.046, 0.701, 6.983], [-7.385, 0.701, 6.983], [-8.633, -1.625, 6.983], [-8.633, -6.275, 6.983], [-3.294, -1.625, 6.983], [-6.351, -1.914, 8.359], [-6.351, -6.565, 8.359], [-6.351, 2.736, 8.359], [-9.667, -4.24, 8.359], [-4.328, 0.411, 8.359], [-4.328, -4.24, 8.359], [-6.178, -4.645, 8.622], [-0.838, 0.006, 8.622], [-6.178, 0.006, 8.622], [-4.501, -6.97, 8.622], [-4.501, 2.331, 8.622], [-4.501, -2.32, 8.622], [-7.196, -2.332, 10.02], [-7.184, -6.958, 10.016], [-1.862, -2.331, 10.02], [-8.851, -4.636, 10.027], [-3.507, 0.005, 10.026], [-3.531, -4.664, 10.039], [-6.997, -4.259, 10.274], [-1.647, 0.428, 10.273], [-7.031, 0.406, 10.375], [-9.046, -1.928, 10.38], [-3.688, 2.747, 10.37], [-3.714, -1.909, 10.34], [-4.459, -6.939, 11.737], [-4.469, 2.347, 11.695], [-4.449, -2.327, 11.689], [-6.305, -4.628, 11.661], [-0.964, 0.034, 11.653], [-6.268, 0.024, 11.719], [-10.098, -3.941, 11.762], [-4.729, 0.69, 11.698], [-4.75, -3.974, 11.684], [-5.986, -1.628, 11.733], [-6.006, -6.282, 11.73], [-6.008, 3.024, 11.655], [-9.034, -1.84, 13.086], [-3.794, 2.751, 13.094], [-3.686, -1.983, 13.046], [-7.109, -4.181, 12.949], [-1.798, 0.409, 12.951], [-6.973, 0.462, 13.1], [-8.87, -4.646, 13.222], [-3.552, -0.097, 13.243], [-3.496, -4.554, 13.271], [-7.203, -2.336, 13.189], [-7.293, -7.025, 13.206], [-1.859, -2.244, 13.157], [-12.183, -1.83, 15.701], [-10.53, 0.048, 15.602], [-8.742, 1.832, 15.512], [-12.203, -5.844, 15.607], [-10.87, -3.876, 15.392], [-9.251, -2.08, 15.168], [-6.472, 0.824, 15.166], [-9.875, -6.642, 15.136], [-8.577, -4.671, 15.773], [-12.167, 1.827, 15.733], [-10.295, 3.634, 15.621], [-13.699, -3.875, 15.67], [-13.888, -2.018, 17.387], [-12.156, -0.057, 17.451], [-10.35, 1.83, 17.398], [-8.591, 3.718, 17.412], [-12.132, -3.659, 17.465], [-10.45, -1.735, 17.358], [-8.725, 0.05, 17.232], [-7.014, 1.894, 17.34], [-10.465, -5.34, 17.323], [-8.535, -3.012, 17.42], [-6.676, -1.048, 17.336], [-4.931, 0.84, 17.23], [-12.153, -1.862, 19.228], [-10.373, 0.076, 19.228], [-8.593, 2.013, 19.228], [-12.153, -5.35, 19.228], [-10.373, -3.412, 19.228], [-8.593, -1.475, 19.228], [-6.813, 0.463, 19.228], [-10.373, -6.9, 19.228], [-8.593, -4.962, 19.228], [-12.153, 1.626, 19.228], [-10.373, 3.563, 19.228], [-13.932, -3.8, 19.228], [-13.932, -2.056, 21.008], [-12.153, -0.118, 21.008], [-10.373, 1.82, 21.008], [-8.593, 3.757, 21.008], [-12.153, -3.606, 21.008], [-10.373, -1.668, 21.008], [-8.593, 0.269, 21.008], [-6.813, 2.207, 21.008], [-10.373, -5.156, 21.008], [-8.593, -3.218, 21.008], [-6.813, -1.281, 21.008], [-5.033, 0.657, 21.008]]}, "structure_relaxed_by_DFT": {"cell_angstrom": [[-5.339, 4.65, 0.0], [-5.339, -9.301, 0.0], [0.0, 0.0, 26.508]], "elements": ["Li", "Li", "Li", "Li", "Li", "Li", "O", "O", "O", "O", "O", "O", "Si", "Si", "Si", "Si", "Si", "Si", "O", "O", "O", "O", "O", "O", "O", "O", "O", "O", "O", "O", "Li", "Li", "Li", "Li", "Li", "Li", "Li", "Li", "Li", "Li", "Li", "Li", "O", "O", "O", "O", "O", "O", "Si", "Si", "Si", "Si", "Si", "Si", "O", "O", "O", "O", "O", "O", "O", "O", "O", "O", "O", "O", "Li", "Li", "Li", "Li", "Li", "Li", "Cu", "Cu", "Cu", "Cu", "Cu", "Cu", "Cu", "Cu", "Cu", "Cu", "Cu", "Cu", "Cu", "Cu", "Cu", "Cu", "Cu", "Cu", "Cu", "Cu", "Cu", "Cu", "Cu", "Cu", "Cu", "Cu", "Cu", "Cu", "Cu", "Cu", "Cu", "Cu", "Cu", "Cu", "Cu", "Cu", "Cu", "Cu", "Cu", "Cu", "Cu", "Cu", "Cu", "Cu", "Cu", "Cu", "Cu", "Cu"], "positions_angstrom": [[-4.538, -6.996, 5.5], [-4.538, 2.305, 5.5], [-4.538, -2.346, 5.5], [-6.14, -4.671, 5.5], [-0.801, -0.02, 5.5], [-6.14, -0.02, 5.5], [-9.691, -4.212, 5.651], [-4.352, 0.438, 5.651], [-4.352, -4.212, 5.651], [-6.327, -1.887, 5.651], [-6.327, -6.538, 5.651], [-6.327, 2.763, 5.651], [-7.082, -2.292, 6.988], [-7.082, -6.943, 6.988], [-1.743, -2.292, 6.988], [-8.936, -4.618, 6.988], [-3.597, 0.033, 6.988], [-3.597, -4.618, 6.988], [-7.385, -3.95, 6.983], [-2.046, 0.701, 6.983], [-7.385, 0.701, 6.983], [-8.633, -1.625, 6.983], [-8.633, -6.275, 6.983], [-3.294, -1.625, 6.983], [-6.351, -1.914, 8.359], [-6.351, -6.565, 8.359], [-6.351, 2.736, 8.359], [-9.667, -4.24, 8.359], [-4.328, 0.411, 8.359], [-4.328, -4.24, 8.359], [-6.178, -4.645, 8.622], [-0.838, 0.006, 8.622], [-6.178, 0.006, 8.622], [-4.501, -6.97, 8.622], [-4.501, 2.331, 8.622], [-4.501, -2.32, 8.622], [-7.196, -2.329, 10.031], [-7.179, -6.953, 10.029], [-1.862, -2.321, 10.029], [-8.856, -4.63, 10.04], [-3.506, 0.013, 10.035], [-3.534, -4.657, 10.051], [-6.996, -4.261, 10.264], [-1.637, 0.429, 10.269], [-7.028, 0.414, 10.368], [-9.052, -1.926, 10.373], [-3.692, 2.746, 10.363], [-3.723, -1.906, 10.313], [-4.458, -6.929, 11.74], [-4.467, 2.352, 11.697], [-4.451, -2.317, 11.67], [-6.308, -4.62, 11.658], [-0.963, 0.04, 11.658], [-6.272, 0.032, 11.718], [-10.098, -3.932, 11.766], [-4.731, 0.695, 11.695], [-4.754, -3.965, 11.67], [-5.99, -1.622, 11.713], [-6.006, -6.275, 11.729], [-6.005, 3.03, 11.656], [-9.025, -1.818, 13.077], [-3.788, 2.757, 13.089], [-3.679, -1.966, 13.013], [-7.119, -4.167, 12.937], [-1.805, 0.417, 12.948], [-6.977, 0.463, 13.097], [-8.877, -4.645, 13.226], [-3.556, -0.094, 13.243], [-3.502, -4.529, 13.283], [-7.197, -2.318, 13.187], [-7.292, -7.022, 13.229], [-1.859, -2.248, 13.169], [-12.152, -1.83, 15.712], [-10.47, 0.048, 15.626], [-8.699, 1.851, 15.571], [-12.211, -5.777, 15.58], [-10.817, -3.841, 15.413], [-9.202, -2.066, 15.168], [-6.465, 0.842, 15.202], [-9.92, -6.637, 15.15], [-8.56, -4.705, 15.752], [-12.163, 1.78, 15.708], [-10.315, 3.607, 15.596], [-13.739, -3.852, 15.664], [-13.905, -2.03, 17.366], [-12.155, -0.077, 17.438], [-10.378, 1.83, 17.389], [-8.599, 3.713, 17.387], [-12.144, -3.656, 17.44], [-10.411, -1.714, 17.357], [-8.677, 0.136, 17.293], [-6.918, 2.005, 17.37], [-10.458, -5.317, 17.321], [-8.542, -3.055, 17.405], [-6.709, -1.091, 17.311], [-4.938, 0.779, 17.245], [-12.16, -1.869, 19.197], [-10.38, 0.069, 19.197], [-8.6, 2.006, 19.197], [-12.16, -5.357, 19.197], [-10.38, -3.419, 19.197], [-8.6, -1.482, 19.197], [-6.821, 0.456, 19.197], [-10.38, -6.907, 19.197], [-8.6, -4.969, 19.197], [-12.16, 1.619, 19.197], [-10.38, 3.556, 19.197], [-13.94, -3.807, 19.197], [-13.94, -2.063, 20.978], [-12.16, -0.125, 20.978], [-10.38, 1.813, 20.978], [-8.601, 3.75, 20.978], [-12.16, -3.613, 20.978], [-10.38, -1.675, 20.978], [-8.601, 0.262, 20.978], [-6.821, 2.2, 20.978], [-10.38, -5.163, 20.978], [-8.601, -3.225, 20.978], [-6.821, -1.288, 20.978], [-5.041, 0.65, 20.978]]}, "run_times": ["search of a film's placings with PET-MAD (120 atoms): 144 s on 16 vCPUs (AMD EPYC).", "r²SCAN+rVV10 relaxation of a slab, 5 runs (48 to 120 atoms): 33 to 582 s each on 16 vCPUs (AMD EPYC).", "r²SCAN+rVV10 levels of a slab (120 atoms): 125 s on 16 vCPUs (AMD EPYC)."]}